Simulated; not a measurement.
{"formula": "Ti12InGa3", "space_group": "Pmmm", "property": "magnetic moments under pressure", "method": {"name": "r²SCAN, from cells of slightly less and more volume with the shape and atoms relaxed, at 0 K", "program": "dft", "known_error": "In our tests of r²SCAN on three strongly magnetic metals, the net moment's fall with pressure was within 12% of the measured one in two of them, but three times too small in YFe₂, and in 29 crystals whose d ln m/d ln V was 1 or more, another meta-GGA found no magnetic order in half, and typically differed by a factor of two in the rest."}, "notes": ["The remaining notes are on the crystal's structure and ground state.", "r²SCAN can give a metal moments that are too large, or that the real one lacks, and can choose the wrong order."], "structure": {"cell": {"a": 5.123, "b": 5.12, "c": 10.207}, "sites": [["Ti", "2m", 0, 0.244, 0], ["Ti", "2n", 0, 0.2506, 0.5], ["Ti", "2s", 0.5, 0, 0.1278], ["Ti", "2s", 0.5, 0, 0.3763], ["Ti", "4x", 0.2499, 0.5, 0.2572], ["In", "1f", 0.5, 0.5, 0], ["Ga", "1h", 0.5, 0.5, 0.5], ["Ga", "2q", 0, 0, 0.2509]], "relaxed_in": "r²SCAN", "starting_structure": "a calculated one from the Alexandria database"}, "values": {"log_moment_slope_with_log_volume": 3.16, "hydrostatic_bulk_modulus_GPa": 113}, "ground_state": {"method": "r²SCAN", "program": "dft", "energy_above_hull_meV_per_atom": 18, "magnetic_order": "antiferromagnetic"}, "notes_on_the_results": {"notes": ["With 2% less and more volume (steps of 0.02 in ln V), and the shape and atoms relaxed, in the same magnetic order, the pressure changes by +2.35 and −2.18 GPa, which is a bulk modulus of 113 GPa. Each 1% of volume changes a by 0.35%, b by 0.33% and c by 0.32%.", "The integral of the spin density's size, which is 0.46 μB per atom, changes by −6.57% when squeezed and by +6.08% when stretched, so d ln m/d ln V is 3.16."]}, "run_times": {"this_property": ["r²SCAN relaxation in a fixed cell, 6 runs (32 atoms, 160 k-points, spin-polarised): from 2.0 min (3 steps) to 7.1 min (2 steps) on 16 vCPUs, summing to 23 min."]}}